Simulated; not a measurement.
{"formula": "Cu3PSe3S", "space_group": "Cm", "property": "point defect", "of": {"defect": "Cu vacancy", "site": ["Cu", "2a", 0, 0, 0]}, "method": {"name": "HSE06 supercell at one k-point, with the atoms held where r²SCAN left them after a search in PBEsol, and corrected for its size", "program": "VASP 6.6.1, with our DFT code for the band gap and the permittivities, and pydefect 0.10.1 for the correction"}, "notes": ["A shallow level's depth isn't the hybrid's own, since the model takes its mass and permittivity from the study in r²SCAN.", "The remaining notes are on the crystal's structure and ground state.", "r²SCAN puts Cu's and Ag's filled d levels too high, so such a compound's gap is typically 0.6 to 1.1 eV too narrow, and can close."], "caution": "Some of these results are doubtful; see the notes after them.", "values": {"host_band_gap_eV": 1.13, "stable_charges": [0, -1], "transition_levels": [{"charges": "0/-1", "above_valence_band_eV": 0.04, "below_conduction_band_eV": 1.09, "kind": "shallow acceptor"}]}, "structure": {"cell": {"a": 7.631, "b": 7.695, "c": 6.525, "beta": 125.21}, "sites": [["Cu", "2a", 0, 0, 0], ["Cu", "4b", 0.0215, 0.2646, 0.5257], ["P", "2a", 0.5215, 0, 0.0083], ["Se", "2a", 0.1551, 0, 0.7593], ["Se", "4b", 0.1388, 0.2603, 0.2568], ["S", "2a", 0.6315, 0, 0.7748]], "relaxed_in": "r²SCAN", "starting_structure": "a calculated one from the Open Quantum Materials Database"}, "ground_state": {"method": "r²SCAN", "program": "our DFT code", "energy_above_hull_meV_per_atom": 11, "magnetic_order": "none"}, "notes_on_the_results": {"notes": ["Charges from +1 to −1 were calculated, in a supercell of 48 atoms whose images lie 10.1 Å apart. There, at one mean-value k-point, away from Γ, VASP relaxed seven defect structures with PBEsol, and then, with r²SCAN, the best at each charge that the defect held. A relaxation stops, often at its first step in the second functional, once it is predicted to gain under 4 meV more in the first or 8 meV in the second, and that gain is counted. One that runs out of steps may have up to 50 meV left. The size correction (after Kumagai and Oba) uses a static permittivity of 12.4 to 13.0 by axis, from our DFT code's perturbation theory with r²SCAN. That functional gives this crystal a direct gap of only 0.52 eV, so the permittivity is a rough one, from a coarse k-mesh that avoids the points of high symmetry. Of two sites it is on the one that is lowest at a charge of −1, by 0.02 eV in PBEsol. Its other charges were started only there, and on another site its levels may differ.", "VASP then ran HSE06 on two of the defect's structures and on the perfect cell, with the atoms held. Those are the states that were stable in r²SCAN or might become so, and the hybrid hasn't tested any other charge. The valence-band top is the perfect cell's highest level, moved by r²SCAN's step from its k-point to the true top, and the gap of 1.1 eV is HSE06's by our DFT code.", "As the Fermi level rises through the gap, the defect's charge goes from 0 to −1. (0/−1) is shallow: no deeper state of its hole was found, and a hydrogen-like model with a calculated band mass of 0.49 free-electron masses binds it by roughly 0.042 eV. No positive state was found to be stable in the gap.", "Counting from the valence-band top, the study from r²SCAN's energies, in the same gap, has (0/−1) shallow, about 0.042 eV from the valence-band top by a hydrogen-like model.", "At a charge of −1, its nearest S (at first 2.30 Å away) moves by under 0.05 Å on average, and its 3 nearest Se (at first 2.44 Å away) move about 0.05 Å inwards.", "In HSE06 some of the charge is in a band at a charge of 0, so that state is left out.", "These further numbers aren't settled. A state at a charge of 0 isn't counted, since some of the charge is in a band. If it is counted, then by HSE06's own states, at 0 and −1, (0/−1) lies 0.01 eV above the valence-band top. The energy of so spread a hole depends on the cell. At its one k-point, the perfect crystal's highest filled level lies 0.21 eV below the valence-band top, and the hole gains up to 0.14 eV by exchange with itself.", "The remaining notes are on the crystal's structure and ground state.", "The crystal lies 11 meV per atom above another structure of this formula, one from our own calculations in space group Pmn2_1."], "on_the_method": {"known_error": "This sort of defect wasn't checked systematically, but donors' levels deeper than 0.1 eV were 0.3 eV from measured ones on average, and anion vacancies' 0.5 eV."}}, "run_times": {"this_property": ["Our DFT code, r²SCAN single point (8 atoms, 60 k-points): 7 s on 4 vCPUs (Intel Xeon 6975P-C).", "Our DFT code, HSE06 single point with band energies (8 atoms, 100 k-points, bands at 3 k-points): 86 s on 16 vCPUs (AMD EPYC).", "Our DFT code, r²SCAN single point with band energies (8 atoms, 128 k-points, bands at 4 k-points): 14 s on 4 vCPUs (AMD EPYC).", "Our DFT code, r²SCAN DFPT permittivity and Born charges with their ground state (8 atoms, 60 k-points): 2.8 min on 16 vCPUs (AMD EPYC).", "Our DFT code, r²SCAN DFPT Γ-point phonons with their ground state (8 atoms, 60 k-points): 11 min on 16 vCPUs (AMD EPYC).", "pydefect, finite-size charge corrections, 7 runs: 2 to 3 s each on 4 vCPUs (AMD EPYC), summing to 20 s.", "Its runs, timed or not, include those on the perfect crystal, and the semilocal search for the defect's structures."]}}